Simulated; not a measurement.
{"formula": "TeSe2", "space_group": "R-3m", "property": "surface energy and band edges", "of": {"face": "(1 0 -1 10)", "termination": "Se, with Te at 0.91 Å beneath it as cut"}, "method": {"name": "r²SCAN+rVV10 on a slab, with HSE06 for the band edges that are marked so", "program": "dft", "known_error": "In our tests on ten faces, ionisation energies were on average 0.4 eV off in HSE06 and 0.8 in r²SCAN, and up to 1.1 and 1.7 too low (MgO), and seven faces' affinities 0.3 and 0.4 eV off on average, and up to 0.9 and 1.2; the surface energy is untested."}, "notes": ["Layers, chains or molecules can stay where the learned potential left them, with forces under the limit, so the outer atoms' moves are unsure.", "The cut isn't flat, but goes round some atoms.", "The cut breaks 3.9 Te–Se (2.82 Å) bonds per nm², for the two new faces together.", "The slab is bare and stoichiometric. A learned potential (PET-OMat) chose its cut and starting positions, from which r²SCAN+rVV10 relaxed it, with its middle held. A reconstruction may have been missed.", "The remaining notes are on the crystal's structure and ground state.", "The ground state's two gaps alone don't show whether spin–orbit coupling has inverted the bands.", "With spin–orbit coupling a gap in r²SCAN+rVV10 is usually too narrow, unless the bands are inverted, so it needn't be nearer the real one than the gap without."], "caution": "Some of these results are doubtful; see the notes after them.", "structure": {"cell": {"a": 3.937, "c": 18.792}, "sites": [["Te", "3a", 0, 0, 0], ["Se", "6c", 0, 0, 0.2448]], "relaxed_in": "r²SCAN+rVV10", "starting_structure": "a calculated one from the Alexandria database", "slab": {"atoms": 42, "thickness_A": 23.0, "surface_cell": {"a": 3.94, "b": 12.98, "gamma": 90.0}}}, "values": {"surface_energy_J_per_m2": 0.3, "ionisation_energy_eV": 5.34, "electron_affinity_eV": 5.12, "ionisation_energy_hse06_eV": 5.45, "electron_affinity_hse06_eV": 5.05, "gap_at_face_eV": 0.22, "tensile_surface_stress_averaged_over_directions_N_per_m": 0.2, "outer_atoms_move_out_from_slab_middle_A": {"Se": -0.05}}, "ground_state": {"method": "r²SCAN+rVV10", "program": "dft", "energy_above_hull_meV_per_atom": 19, "magnetic_order": "none"}, "notes_on_the_results": {"notes": ["The values leave out spin–orbit coupling, which takes the crystal's gap from 0.22 to 0.10 eV, and can move both band edges. If it inverts the bands, the real face may have states that cross the gap.", "The remaining notes are on the crystal's structure and ground state.", "The crystal lies 19 meV per atom above another structure of this formula, one from the Materials Project in space group C2, whose strongest bonds, judged by their lengths, form chains.", "In r²SCAN+rVV10, a gap as narrow as this crystal's is often half the real one, or less."]}, "run_times": {"this_property": ["The learned potential PET-OMat, first guess at the structure, which DFT may not use (3 atoms): 9 s on 4 vCPUs (AMD EPYC).", "The learned potential PET-OMat, screening and relaxations of candidate slabs, 3 runs (at most 128 atoms): from 35 s (1 face) to 99 s (12 faces) on 16 vCPUs (AMD EPYC), summing to 2.9 min.", "r²SCAN+rVV10 relaxation in a fixed cell, 2 runs (36 k-points, cell with vacuum): 9 s (6 atoms, 4 steps) and 10 s (9 atoms, 2 steps) on 4 vCPUs (AMD EPYC).", "r²SCAN+rVV10 relaxation in a fixed cell, 4 runs (cell with vacuum): from 33 s (30 atoms, 12 k-points, 6 steps) to 54 s (42 atoms, 12 k-points, 6 steps) on 16 vCPUs (AMD EPYC), summing to 2.7 min.", "r²SCAN+rVV10 single point, 7 runs: from 6 s (6 atoms, 25 k-points, cell with vacuum) to 32 s (24 atoms, 10 k-points, cell with vacuum) on 4 vCPUs (AMD EPYC), summing to 94 s.", "r²SCAN+rVV10 single point, 5 runs (cell with vacuum): from 14 s (30 atoms, 10 k-points) to 33 s (42 atoms, 24 k-points) on 16 vCPUs, summing to 1.8 min.", "r²SCAN+rVV10 single point with band energies, 3 runs: from 5 s (3 atoms, 196 k-points, bands at 1 k-point) to 16 s (9 atoms, 64 k-points, bands at 16 k-points, cell with vacuum) on 4 vCPUs (AMD EPYC), summing to 26 s.", "r²SCAN+rVV10 single point with band energies, 2 runs (24 k-points, cell with vacuum): 48 s (33 atoms, bands at 24 k-points) and 59 s (42 atoms, bands at 21 k-points) on 16 vCPUs (AMD EPYC).", "HSE06 single point with band energies, 2 runs (3 atoms, 196 k-points, bands at 3 k-points): 10 to 12 s each on 16 vCPUs (AMD EPYC).", "HSE06 single point, 3 runs (cell with vacuum): from 16 s (6 atoms, 25 k-points) to 2.8 h (30 atoms, 10 k-points) on 16 vCPUs (AMD EPYC), summing to 3.1 h.", "Together these used 52 vCPU-hours.", "These runs were for 3 cuts of its faces together."]}}